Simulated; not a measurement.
{"formula": "Ca2GeTe4", "space_group": "Pnma", "property": "spin–orbit splittings at the band edges", "method": {"name": "r²SCAN with spin–orbit coupling", "program": "dft", "known_error": "In our tests on 11 semiconductors with no atom heavier than tellurium, r²SCAN's split-off energies were typically 5% under the measured ones (in Carrier and Wei, arXiv:cond-mat/0403409), while its gaps are usually too narrow, and its spin splittings have had only one test against measurement (Sakano et al., arXiv:1205.3005)."}, "notes": ["The bands, and so the gap, were made self-consistent with spin–orbit coupling, with no atom moved.", "The crystal has an inversion, which with time reversal keeps every level twofold, so no band's spins are split.", "Coordinates of k are in the reciprocal axes of the conventional cell.", "The remaining notes are on the crystal's structure and ground state.", "Without spin–orbit coupling, a narrow gap in r²SCAN+rVV10 of a compound of Sb, Te, Hg or Tl can be too wide as well as too narrow.", "With spin–orbit coupling a gap in r²SCAN+rVV10 is usually too narrow, so it needn't be nearer the real one than the gap without."], "caution": "Some of these results are doubtful; see the notes after them.", "structure": {"cell": {"a": 15.201, "b": 9.173, "c": 7.169}, "sites": [["Ca", "4a", 0, 0, 0], ["Ca", "4c", 0.2287, 0.25, 0.4754], ["Ge", "4c", 0.4093, 0.25, 0.898], ["Te", "4c", 0.0672, 0.25, 0.7409], ["Te", "4c", 0.4087, 0.25, 0.2561], ["Te", "8d", 0.1732, 0.5308, 0.2468]], "relaxed_in": "r²SCAN+rVV10", "starting_structure": "a guess, made by putting other elements into another crystal's structure, and relaxing or resizing it with learned potentials"}, "values": {"r²SCAN_gap_without_the_coupling_eV": 1.09, "r²SCAN_gap_with_the_coupling_eV": 0.85, "valence_top_at": "Γ", "conduction_bottom_at": "near k = (0, 0, 0.29)", "valence_spin_splitting_meV": 0, "valence_spin_splitting_coefficient_α_eV_Å": 0, "conduction_spin_splitting_meV": 0, "conduction_spin_splitting_coefficient_α_eV_Å": 0}, "ground_state": {"method": "r²SCAN+rVV10", "program": "dft", "energy_above_hull_meV_per_atom": 66, "magnetic_order": "none"}, "notes_on_the_results": {"notes": ["Without the coupling, the valence edge at Γ has three levels within 147 meV. With it, the second pair of levels there lies 101 meV lower than the first, and the third 542 meV lower. The closest fit to one threefold level has a split-off energy of 476 meV. That doesn't count as a value, since without the coupling another level lies only 183 meV beyond them, and may be among those pairs.", "Without the coupling, the conduction edge isn't a threefold level that lies clear of the other bands, so it gets no split-off energy.", "The remaining notes are on the crystal's structure and ground state.", "The ground state's band edges weren't searched for again with spin–orbit coupling, so its gap with that may be too wide."]}, "run_times": {"this_property": ["r²SCAN single point (28 atoms, 12 k-points): 14 s on 4 vCPUs (AMD EPYC).", "r²SCAN single point (28 atoms, 48 k-points): 21 s on 16 vCPUs (Intel Xeon).", "r²SCAN single point with band energies, 2 runs (28 atoms, 12 k-points): 26 s (bands at 18 k-points) and 42 s (bands at 40 k-points) on 16 vCPUs (Intel Xeon).", "r²SCAN+SOC single point with band energies (28 atoms, 12 k-points, with a search for the band edges over many further k-points): 48 s on 16 vCPUs (AMD EPYC).", "Together these used 37 vCPU-minutes."]}}